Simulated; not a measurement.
{"formula": "Sr4Pt2Zn3", "space_group": "C2/m", "property": "electric field gradients and quadrupole couplings", "method": {"name": "r²SCAN", "program": "dft", "known_error": "These runs use's own PAW data, which differ from the ground state's."}, "notes": ["The gradients are for atoms at rest. Vzz is the tensor's principal value of largest size. A coupling is the size of eQVzz/h, for the isotope's tabulated quadrupole moment Q (Stone, IAEA, INDC(NDS)-0833, 2021). A site's number counts its element's sites in the structure's order.", "Spin–orbit coupling is left out, which can move the gradients at and beside Pt. In our tests it moved some heavy elements' by next to nothing, and Bi's in Bi₂Se₃ by over half.", "We haven't compared a gradient at Pt with measurement, so the known error doesn't cover it."], "caution": "Some of these results are doubtful; see the notes after them.", "structure": {"cell": {"a": 16.507, "b": 4.169, "c": 7.537, "beta": 108.95}, "sites": [["Sr", "4i", 0.2332, 0, 0.1917], ["Sr", "4i", 0.4275, 0, 0.6335], ["Pt", "4i", 0.4046, 0, 0.0434], ["Zn", "2a", 0, 0, 0], ["Zn", "4i", 0.0966, 0, 0.7578]], "relaxed_in": "r²SCAN", "starting_structure": "a calculated one from the Alexandria database"}, "values": {"sites": {"Sr1": {"Vzz_1e21_V_per_m2": -4.12, "asymmetry": 0.96, "isotope": "87Sr", "quadrupole_coupling_size_MHz": 30.4, "highest_NQR_line_MHz": 4.67}, "Sr2": {"Vzz_1e21_V_per_m2": -4.48, "asymmetry": 0.49, "isotope": "87Sr", "quadrupole_coupling_size_MHz": 33.1, "highest_NQR_line_MHz": 5.4}, "Pt": {"Vzz_1e21_V_per_m2": 18.2, "asymmetry": 0.28, "Vzz_axis": "at 71° to its shortest bond (to Zn)"}, "Zn1": {"Vzz_1e21_V_per_m2": 7.37, "asymmetry": 0.27, "isotope": "67Zn", "quadrupole_coupling_size_MHz": 21.7, "highest_NQR_line_MHz": 6.43}, "Zn2": {"Vzz_1e21_V_per_m2": 6.7, "asymmetry": 0.47, "isotope": "67Zn", "quadrupole_coupling_size_MHz": 19.8, "highest_NQR_line_MHz": 5.7}}}, "ground_state": {"method": "r²SCAN", "program": "dft", "energy_above_hull_meV_per_atom": 60, "magnetic_order": "none"}, "notes_on_the_results": {"notes": ["By Löwdin's projections in the DFT code, Pt's d orbitals hold 9.25 electrons, and dxy + dx²−y² − (dxz + dyz)/2 − dz² is −0.01, with z along the axis of Vzz. These counts move charge from anions to cations, so they compare only between sites with like neighbours, and to about 0.03 electron. A positive imbalance makes Vzz more positive, but uneven p orbitals, which aren't counted, often outweigh it.", "The gradient at Pt is what is left of large parts that cancel.", "At Sr1, Sr2, Zn1 and Zn2, a coarser mesh of k-points may change the gradient by up to a quarter, or by 0.04 × 10²¹ V/m² where it is small.", "Where the asymmetry is near 1, Vzz's sign and axis say little."]}, "run_times": {"this_property": ["r²SCAN single point with electric field gradients (9 atoms, 1,760 k-points): 1.8 min on 16 vCPUs (Intel Xeon).", "r²SCAN single point with electric field gradients on a coarser k-mesh as a check (9 atoms, 864 k-points): 2.2 min on 4 vCPUs (Intel Xeon).", "r²SCAN single point (9 atoms, 432 k-points): 20 s on 16 vCPUs (AMD EPYC).", "Together these used 43 vCPU-minutes."]}}